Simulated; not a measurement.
{"property": "binding energies and charge levels of a defect pair", "host": "wurtzite GaN", "formula": "GaN", "space_group": "P6_3mc", "defect": "Ge on a site of Ga next to Si on a site of Ga", "symbol": "Ge_Ga–Si_Ga", "method": "The defects' values and the gaps are calculated by DFT, and not measured. The main ones are the hybrid HSE06's, with r²SCAN's beside them where those were obtained. The program is the DFT code, a plane-wave PAW code, at 420 eV, with one mean-value k-point in each supercell. In every functional the cell is held at r²SCAN's lattice, and the host's sites and the distances between them are r²SCAN's. At each charge r²SCAN relaxed many starts in the small cell (sites, bonds made or broken, spins and random moves), and the best of those in the main cell. HSE06 then relaxed the best few at the charges that might be stable, with further starts where a carrier might settle on one atom. Charged cells have Kumagai and Oba's correction (Phys. Rev. B 89, 195205), by our own code, with the static permittivity. Band edges are the perfect crystal's in the same functional, a hybrid's from a coarse mesh plus r²SCAN's change to a fine one, and they aren't shifted to the measured gap. As a check of the size, r²SCAN's lowest structures were relaxed again in the large cell. There is no spin–orbit coupling, dispersion term or vibrational energy. Each run's spin is collinear and fixed. Open shells with no net spin were tried only on dangling bonds in a covalent crystal, or where some moments had turned over by themselves. Holes on separate anions were mostly tried only with parallel spins, so their net spin is undecided.", "known_error": "Against 60 measured levels of pairs, most of them in Si and none a deep one in an oxide, this method's HSE06 missed by 0.09 eV on average and by at most 0.42, so close levels or spins may be in the wrong order, and 14 of the 60 came out metastable or at or beyond a band's edge. Against 18 measured binding energies HSE06 missed by 0.21 eV on average and by at most 0.74, nearly always binding too strongly. Other functionals' values weren't checked against measurements. Levels in wide-gap oxides and nitrides are probably less sure, since they move with the share of exact exchange. The large cell moved about 95% of r²SCAN's levels and bindings by 0.09 eV or less, though it tends to move a layered host's further. Searching 61 defects again, with three times the random moves, found a lower state in HSE06 for 5 of them, by 0.2 to 0.5 eV, and at 7 of 183 stable charges.", "definitions": "The two parts are nearest neighbours of their kinds of site, and an interstitial lies beside its partner or on an atom beside it. A binding energy is the separate parts' energy less the pair's, so it's positive where they attract. At a fixed charge the parts share it in the cheapest way that their counted states allow, which may leave a hole (h⁺) or an electron (e⁻) to the crystal. At a given Fermi level each has its own stable charge, and electrons come and go at that level. A neutral defect is the lowest of its neutral state and its charged ones with their carriers given to the crystal, at the band's edge or self-trapped. Each charge has the lowest sites, shape and spin that were found for it, so a level may join states on unlike sites. Levels are thermodynamic. Stable charges, structures and unlabelled values are HSE06's. A level at or just beyond an edge is of a localised state, and may lie inside the real gap, above all where HSE06's is too narrow. Another functional's values are for the same charges, from its own valence band, and may lie outside its own gap. They're left out where no such state was obtained in it, or its lowest isn't counted. A state isn't counted if a carrier has over 30% of its weight spread on the far half of the atoms, so shallow, hydrogen-like levels are missing, and such a donor or acceptor shows as charged across the gap. Nor is one in which the host breaks down at an extreme charge, by joining its anions with more holes than the parts bring or by further atoms leaving their sites, though most that have a milder charge's shape do count, as do most pairs with v_O at +2. Such states weren't searched in full. A state's energy is its cell's less the perfect cell's, with its electrons exchanged at the valence band's top and no reservoir for its atoms. Its nearest atoms are in Å from its middle. An atom's moment is the spin in its share of the cell, which can be a neighbour's dangling bond's. A small v is a vacancy.", "notes_with_values_in_HSE06_unless_they_name_another_method": [], "band_gap_eV": {"HSE06": 3.2, "r2SCAN": 2.35}, "binding_energies": {"at_fixed_charge": [{"reaction": "Ge_Ga(+1) + Si_Ga(+1) → Ge_Ga–Si_Ga(+2)", "binding_eV": {"HSE06": -0.53, "r2SCAN": -0.53, "r2SCAN_in_the_large_cell": -0.51}}], "by_fermi_level_in_HSE06": [{"fermi_level": "the valence band's top", "reaction": "Ge_Ga(+1) + Si_Ga(+1) → Ge_Ga–Si_Ga(+2)", "binding_eV": {"HSE06": -0.53}}, {"fermi_level": "mid-gap", "reaction": "Ge_Ga(+1) + Si_Ga(+1) → Ge_Ga–Si_Ga(+2)", "binding_eV": {"HSE06": -0.53}}, {"fermi_level": "the conduction band's bottom", "reaction": "Ge_Ga(+1) + Si_Ga(+1) → Ge_Ga–Si_Ga(+2)", "binding_eV": {"HSE06": -0.53}}], "between_neutral_defects_in_HSE06": {"binding_eV": {"HSE06": -0.53}, "with_their_carriers_in_the_crystal": ["Ge_Ga–Si_Ga(+2)", "Ge_Ga(+1)", "Si_Ga(+1)"]}, "further_apart_in_r2SCAN": {"charge": 2, "about": "Some pairings beyond nearest neighbours, on the nearest pair's kinds of site, each relaxed once at its spin, with no search. A negative energy means that it's bound more strongly.", "pairings": [{"sites_apart_Å": 4.5, "energy_above_the_nearest_pair_eV": {"r2SCAN": -0.23}}, {"sites_apart_Å": 4.5, "energy_above_the_nearest_pair_eV": {"r2SCAN": -0.22}}, {"sites_apart_Å": 4.5, "energy_above_the_nearest_pair_eV": {"r2SCAN": -0.21}}]}}, "stable_charges_in_HSE06": [2], "charge_transition_levels": [], "parts_alone": {"Ge_Ga": {"stable_charges_in_HSE06": [1], "charge_transition_levels": []}, "Si_Ga": {"stable_charges_in_HSE06": [1], "charge_transition_levels": []}}, "states": [{"method": "HSE06", "charge": 2, "stable_for_fermi_levels_eV": [0.0, 3.2], "net_spin_μB": 0, "structure": "One Ge lies on a 4-fold site of Ga, with 4 N at 1.87 to 1.92 Å. One Si lies on a 4-fold site of Ga, with 4 N at 1.77 to 1.83 Å. Those two atoms are 3.16 Å apart.", "energy_eV": {"HSE06": 2630.671}, "of_which_Kumagai_Oba_correction_eV": 0.632, "nearest_atoms": ["Ge 0.79 -0.46 1.29", "Si -0.79 0.46 -1.29", "N 0.66 -0.38 -1.86", "N -2.25 -0.38 -1.84", "N -0.80 2.14 -1.85", "N -0.74 0.43 0.54", "N 2.32 0.43 0.69", "N 0.79 -2.23 0.70", "N 0.77 -0.45 3.17"]}, {"method": "HSE06", "charge": 0, "stable_for_fermi_levels_eV": null, "net_spin_μB": 0, "structure": "One Ge lies on a 4-fold site of Ga, with 3 N at 2.00 to 2.02 Å. One Si lies on a 4-fold site of Ga, with 4 N at 1.66 to 1.83 Å. Those two atoms are 3.37 Å apart.", "energy_eV": {"HSE06": 2637.396}, "of_which_Kumagai_Oba_correction_eV": 0}], "search": {"charges_tried": [-2, -1, 0, 1, 2, 3, 4], "r2SCAN_relaxations_in_the_small_cell": 327, "r2SCAN_relaxations_in_the_main_cell": 18, "HSE06_relaxations": 6}, "host_crystal": {"lattice": "relaxed in r²SCAN", "primitive_cell_Å": ["3.1830 0.0000 0.0000", "-1.5915 2.7566 0.0000", "0.0000 0.0000 5.1833"], "atoms_Å": ["Ga 0.0000 1.8377 0.0001", "Ga 1.5915 0.9189 2.5917", "N 0.0000 1.8377 1.9530", "N 1.5915 0.9189 4.5447"], "static_permittivity_in_r2SCAN_xx_yy_zz": [9.6, 9.6, 10.6], "supercells": {"small": {"atoms": 72, "nearest_image_Å": 9.9}, "main": {"atoms": 156, "nearest_image_Å": 12.6, "matrix": [[3, -1, 1], [-2, -3, 2], [1, -2, -2]], "k_point": [0.23, 0.27, 0.25]}, "large": {"atoms": 312, "nearest_image_Å": 16.4}}}, "run_times": ["search of many r²SCAN relaxations, four at a time, in the small cell, 11 runs (72 atoms): 480 to 1,300 s each on 16 vCPUs (AMD EPYC, Intel Xeon).", "r²SCAN relaxation, in the main cell, 23 runs: 49 to 276 s each on 8 vCPUs (AMD EPYC).", "HSE06 band edges, in the primitive cell (4 atoms): 11 s on 32 vCPUs (AMD EPYC).", "r²SCAN band edges, in the primitive cell, 2 runs (4 atoms): 6 to 9 s each on 32 vCPUs (AMD EPYC).", "HSE06 relaxation, in the main cell, 7 runs: 6 to 18 s each on one H100.", "r²SCAN relaxation, in the large cell: 58 s on 32 vCPUs (AMD EPYC).", "r²SCAN relaxation, in the large cell, 2 runs: 6 s each on one H100."]}